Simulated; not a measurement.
{"step": "Mo((CH3)3CN)2Cl* → Mo((CH3)3CN)Cl* + (CH3)3CN*", "face": "Mo(110)", "about": "Part of a network of reactions for the thermal atomic layer deposition of Mo on itself. The slab was cut from the crystal at rev-vdW-DF2's lattice (a = 3.149 Å), and is 6.7 Å thick, with its lowest 50% of atoms held. In rev-vdW-DF2's tests of this slab with Cl, CO and an adatom, a finer k-mesh than the energies' moved an energy of adsorption by up to 0.03 eV (1.5%), a wider cell (where the site was the same) by 0.02 eV (0.8%), and more held layers by 0.02 eV (0.9%), where the percentages are of those energies' mean size. ", "method": "Plane-wave PAW DFT in our DFT code. rev-vdW-DF2 made the structures and vibrations, from starts that learned potentials proposed, and r²SCAN+rVV10, optB88-vdW and RPBE are single points on those structures. optB88-vdW is close kin to rev-vdW-DF2, so their agreement shows little, and RPBE has no dispersion, so it binds large fragments too weakly. A star marks what is adsorbed. Each fragment is alone in its cell on a clean face, where a film that grows is crowded and rough. Energies are electronic, with no zero-point energy unless they say so. The slab is Mo100, with its lowest 50 atoms held, in a cell of 1.75 nm² by 25 Å, with a dipole correction. Its k-mesh is 2×2 shifted for structures and 3×3 for energies, which are extrapolated from a Gaussian smearing of 0.2 eV. Each energy had a search for lower electronic states. rev-vdW-DF2's also tested for a magnet, and the other methods have spin only where it found one. Wavenumbers are with the slab held still, so by the reduced mass the stretch of a bond to one of its atoms is too low, by up to about half where that atom is much the lighter. Reactants and products are each at their lowest found, and apart, from runs that aren't among those timed here. Atoms count as bonded within 1.22 times the sum of their covalent radii plus 0.1 Å, and hollows of different stacking aren't told apart.", "search": "The learned potential PET-MAD began 18 scans and 40 guesses with the bonds half made, and refined the lowest, which it also tried at 24 other places. Another learned potential climbed from 32 copies of the lowest tops. DFT tried 3 of the lowest paths, and a lower one may exist. Moves between sites and conformers are taken to be faster than the step. One calculator jumped between all these structures, which is the likely cause of any warning on its trajectory's energy.", "known_errors": ["Against 15 barriers of small molecules on Ru, Rh, Ir and NiAl, derived from measurements (three are those of functionals that match molecular beams, one of them RPBE), the mean absolute error was 0.41 eV (46% of the mean size) in rev-vdW-DF2, 0.50 (55%) in r²SCAN+rVV10, 0.35 (39%) in optB88-vdW and 0.16 (18%) in RPBE. On average rev-vdW-DF2 put the 7 from the gas 0.56 eV (77%) too low, the 5 splittings on the surface 0.29 eV (31%) too low and the 3 recombinations 0.28 eV (22%) too high. In rev-vdW-DF2, 29 differences between them of over 0.2 eV (0.87 on average) were 58% off, and 86% had the right sign. So rev-vdW-DF2 missed our pass mark (0.2 eV and 25%, with differences under 50% off and 85% right in sign). RPBE met it. Trends between faces are barely tested. No measured case had a halogen, a precursor or a large ligand, or was on Mo or a silicide.", "In all 26 whole reactions that were checked against tabulated enthalpies (of metal halides, carbonyls and RuO₄), all four methods put the way from the gaseous precursor to the film too far uphill, by a mean 1.6 to 1.9 eV a molecule (47% to 57% of the mean size). Their spread doesn't show this error, and how it's shared among the steps is unknown.", "A random 162 steps were searched again on PET-MAD alone, about three times as hard and from another seed. In rev-vdW-DF2 its top was over 0.1 eV lower (about 14% of a typical barrier) in 24, and that much higher in 11. Only 10 of the lower ones were converged saddles that lead to the products, and those were at most 0.5 eV lower.", "As a test of the program alone, VASP made r²SCAN+rVV10 single points on the same structures for 1099 steps of smaller fragments without spin. Its barriers differed from our DFT code's by a mean 0.004 eV (0.6% of their mean size), and by at most 0.03."], "outcome": "The top is a saddle that was converged on DFT's forces, with a negative curvature along its mode. DFT relaxations from its two sides gave the structures before and after it. Those could stop at 0.05 eV/Å, so either may be a shelf and no true minimum.", "top_above_the_reactants_eV": {"r²SCAN+rVV10": 0.13, "optB88-vdW": 0.24, "RPBE": 0.57}, "reaction_energy_eV": {"rev-vdW-DF2": -1.08, "r²SCAN+rVV10": -1.22, "optB88-vdW": -1.08, "RPBE": -1.18, "range": "0.14 eV, 12% of their mean size (0.14 eV without RPBE)", "signs": "agree"}, "rates": {"about": "By transition-state theory, at kT/h over the highest in free energy of the top and the two sides, with no tunnelling, diffusion or count of equivalent paths. Where two fragments meet, a constant is per site, and is to be multiplied by both coverages. The adsorbate's atoms vibrate harmonically on a rigid slab, with imaginary modes and those under 50 cm⁻¹ raised to that, which understates the entropy of what is loosely bound.", "°C": [200, 300, 400], "forward": {"rev-vdW-DF2_zero_point_change_to_the_top_eV": -0.02, "rev-vdW-DF2_prefactor_over_the_top_at_300_°C_per_s": "6.5e+11", "log10_rate_constant_per_s": {"rev-vdW-DF2": [10.1, 10.4, 10.6], "r²SCAN+rVV10": [10.6, 10.8, 11.0], "optB88-vdW": [9.4, 9.9, 10.2], "RPBE": [5.9, 6.9, 7.7], "range": [4.7, 3.9, 3.3], "range_without_RPBE": [1.2, 0.9, 0.8]}}, "backward": {"rev-vdW-DF2_zero_point_change_to_the_top_eV": -0.02, "rev-vdW-DF2_prefactor_over_the_top_at_300_°C_per_s": "3.9e+11", "log10_rate_constant_per_s": {"rev-vdW-DF2": [-1.6, 0.7, 2.3], "r²SCAN+rVV10": [-2.5, -0.1, 1.7], "optB88-vdW": [-2.1, 0.3, 1.9], "RPBE": [-6.8, -3.6, -1.3], "range": [5.2, 4.3, 3.6], "range_without_RPBE": [0.9, 0.8, 0.6]}}}, "in_rev-vdW-DF2": {"apart": {"Mo((CH3)3CN)2Cl*": "Mo to 4 Mo; N to 1 Mo; N to 2 Mo; Cl to 2 Mo", "Mo((CH3)3CN)Cl*": "Mo to 4 Mo; N to 3 Mo; Cl to 1 Mo", "(CH3)3CN*": "N to 3 Mo"}, "along_the_path": {"before": {"eV_against_the_top_on_the_structures_mesh": -0.08, "parting_Mo1–N15_Å": 2.09, "bonded": "Mo to 4 Mo; N to 2 Mo; N to 3 Mo; Cl to 2 Mo"}, "top": {"eV_against_the_top_on_the_structures_mesh": 0.0, "parting_Mo1–N15_Å": 2.67, "bonded": "Mo to 4 Mo; N to 3 Mo (×2); Cl to 2 Mo"}, "after": {"eV_against_the_top_on_the_structures_mesh": -0.71, "parting_Mo1–N15_Å": 3.64, "bonded": "Mo to 4 Mo; N to 3 Mo (×2); Cl to 2 Mo"}}, "at_the_top": {"bonds_to_the_slab_Å": {"Mo1–Mo(s)": [2.45, 2.46, 2.68, 2.97], "N15–Mo(s)": [2.12, 2.15, 2.27], "N29–Mo(s)": [2.15, 2.24, 2.3], "Cl30–Mo(s)": [2.6, 2.63]}, "own_bonds_Å": {"C2–C6": 1.53, "C6–C7": 1.53, "C6–C11": 1.53, "C6–N15": 1.51, "C16–C20": 1.53, "C20–C21": 1.53, "C20–C25": 1.54, "Mo1–N29": 2.18, "C20–N29": 1.52, "Mo1–Cl30": 2.62}, "bader_charge_e": -2.0, "bader_charges_e": {"Mo1": 0.56, "C2": -0.04, "C6": 0.33, "C7": 0.01, "C11": 0.01, "N15": -1.2, "C16": -0.0, "C20": 0.32, "C21": -0.03, "C25": -0.03, "N29": -1.22, "Cl30": -0.63}, "work_function_eV": {"clean": 4.84, "with_it": 3.76}, "d_band_centre_of_the_bonded_atoms_when_clean_eV": -0.2, "largest_move_of_a_slab_atom_Å": 0.26, "wavenumbers_cm-1": "13 70 71 85 86 97 120 124 130 148 163 192 198 209 215 220 229 238 250 262 297 309 339 351 359 367 383 394 456 478 481 488 518 538 747 752 840 850 875 880 895 897 913 919 977 985 988 997 1123 1128 1188 1189 1202 1204 1300 1303 1326 1338 1357 1363 1390 1393 1404 1413 1418 1425 1431 1434 1441 1451 1461 1464 2695 2719 2794 2877 2893 2923 2928 2946 2963 2966 2971 2981 2991 2993 3003 3013 3028 3039", "structure_Å": "Mo1 0.00 0.00 1.85; C2 -2.17 4.04 2.85; H3 -2.55 4.29 3.86; H4 -3.06 3.64 2.30; H5 -1.82 4.98 2.39; C6 -1.06 2.98 2.90; C7 -1.62 1.82 3.74; H8 -0.90 0.99 3.85; H9 -1.84 2.17 4.76; H10 -2.54 1.42 3.29; C11 0.17 3.59 3.58; H12 0.97 2.84 3.68; H13 -0.08 3.96 4.59; H14 0.57 4.43 2.99; N15 -0.72 2.55 1.50; C16 3.51 1.56 3.35; H17 3.91 1.48 4.38; H18 4.36 1.76 2.68; H19 2.83 2.42 3.29; C20 2.82 0.25 2.95; C21 3.85 -0.87 2.90; H22 4.36 -1.00 3.87; H23 3.40 -1.84 2.61; H24 4.68 -0.60 2.19; C25 1.77 -0.13 4.01; H26 1.11 0.71 4.26; H27 2.25 -0.45 4.95; H28 1.18 -1.02 3.68; N29 2.14 0.38 1.60; Cl30 -2.31 -1.18 2.26; Mo(s) -1.04 -1.24 -0.01; Mo(s) -1.89 1.48 0.08; Mo(s) 1.72 -1.13 0.13; Mo(s) 0.87 1.59 0.20; Mo(s) -0.11 4.04 0.07; Mo(s) 3.51 1.40 0.07; Mo(s) -3.76 -1.07 0.07"}}, "notes": ["Whatever has over nine atoms other than H is in a wider cell than the rest. Each energy is taken against its own cell's clean slab."], "doubts": ["Some of these results are doubtful; see the notes after them."], "notes_on_the_results": {"doubts": ["On a rigid slab the saddle has no imaginary mode, so its lowest one is left out of the rates."]}, "run_times": ["a search for a fragment's poses with the learned potential PET-MAD (130 atoms): 1,431 s on 16 vCPUs (AMD EPYC).", "a search for a step's saddles with the learned potential PET-MAD (130 atoms): 3,252 s on 16 vCPUs (AMD EPYC).", "rev-vdW-DF2 search for a saddle and its ends in our DFT code, with the learned potential PET-MAD choosing the steps, 2 runs (130 atoms): 1,431 to 4,993 s each on 16 vCPUs (AMD EPYC).", "rev-vdW-DF2 relaxation of a slab in our DFT code (100 atoms): 112 s on 16 vCPUs (AMD EPYC).", "rev-vdW-DF2 single point on a slab in our DFT code, with a search for lower electronic states, 3 runs (100 to 130 atoms): 64 to 805 s each on 16 vCPUs (AMD EPYC).", "r²SCAN+rVV10 single point on a slab in our DFT code, with a search for lower electronic states, 2 runs (100 to 130 atoms): 253 to 432 s each on 16 vCPUs (AMD EPYC).", "optB88-vdW single point on a slab in our DFT code, with a search for lower electronic states, 2 runs (100 to 130 atoms): 78 to 175 s each on 16 vCPUs (AMD EPYC).", "RPBE single point on a slab in our DFT code, with a search for lower electronic states, 2 runs (100 to 130 atoms): 63 to 142 s each on 16 vCPUs (AMD EPYC).", "searches for saddles and their ends with a learned potential, and not DFT (130 atoms): 31 s on one shared H100.", "rev-vdW-DF2 force constants of an adsorbate by finite differences in our DFT code, 5 runs (130 atoms): 1,981 to 2,178 s each on 16 vCPUs (AMD EPYC)."]}